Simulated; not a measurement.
{"formula": "ZrPtAg", "space_group": "I4mm", "property": "Bader charges", "method": {"name": "r²SCAN, with Bader's analysis of the density", "program": "our DFT code", "known_error": "In our tests on over 100 crystals, our DFT code's and VASP's mean charges of an element differed by 0.01 e in the median, and by about 0.3 e at most, in perchlorates, where our DFT code's match a calculation with all the electrons."}, "notes": ["A Bader charge is not an oxidation state: in a salt it's usually smaller, and in an alloy it also counts how the atoms share the space.", "Our own script averages the atoms' charges, and gives any maximum of the density on a bond between two like atoms of a non-metal or metalloid to those atoms.", "Electrons between the atoms, as in an electride, count as an atom's unless the density has a maximum there.", "The values leave out spin–orbit coupling."], "structure": {"cell": {"a": 3.519, "c": 8.764}, "sites": [["Zr", "2a", 0, 0, 0], ["Pt", "2a", 0, 0, 0.3525], ["Ag", "2a", 0, 0, 0.679]], "relaxed_in": "r²SCAN", "starting_structure": "a calculated one from the Alexandria database"}, "values": {"mean_charges_e": {"Zr": 1.79, "Pt": -1.34, "Ag": -0.46}, "mean_basin_volumes_Å3": {"Zr": 13.1, "Pt": 22.6, "Ag": 18.6}}, "ground_state": {"method": "r²SCAN", "program": "our DFT code", "energy_above_hull_meV_per_atom": 109, "magnetic_order": "none"}, "run_times": {"this_property": ["Our DFT code, r²SCAN single point with Bader charges (3 atoms, 4,000 k-points): 22 s on 4 vCPUs (AMD EPYC)."]}}